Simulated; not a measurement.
{"formula": "RbMo3Se3", "space_group": "P6_3/m", "property": "orbital make-up of the electronic states", "method": {"name": "r²SCAN, with Löwdin's projections of the states", "program": "our DFT code", "known_error": "In our tests on 61 crystals, our DFT code and VASP agreed within 0.05 eV on a centre and 1 point on a share nine times in ten, but another choice of orbitals often changes a share by 10 to 60% of itself, and typically moves a centre by 0.1 eV, or by 0.3 for an early metal's d and 0.7 for a metal's p."}, "notes": ["Our DFT code projects the states on free atoms' orbitals, made orthogonal by Löwdin's method, and our own script averages over energy, so counts and shares are approximate.", "A shell's centre is the mean energy of the middle 80% of its filled states, over all its element's atoms, and its marks are the means around their 10% and 90% points. Its count includes its share of the bonds, so a formally empty shell has one too.", "Energies are from the Fermi level, and states are counted down to −17 eV. A shell may have gaps between its marks, so its centre is a mean and needn't be a level. Weight in a distant band can pull a mark far out, and the centre too.", "Densities of states are of both spins, and are converged to about 5%, except beside narrow peaks and in dips. Those at the Fermi level are averaged over about 0.1 eV, so beside a steep edge they take in its tail.", "The empty d shell of Rb isn't projected on, though those of Ca, Sr and Ba are. So the other atoms' figures take in part of that weight, and can read up to about a fifth higher than they would beside one of those three.", "The rest of the states lies in shells that aren't named, such as most elements' outer s, or in no orbital, as between the atoms. Most metals' empty p shells aren't projected on, so their neighbours' counts and shares take in part of that weight.", "These states are calculated without spin–orbit coupling, which would split Rb 4p and Se 4p."], "caution": "The crystal's structure or ground state is in some doubt; see the notes after the results.", "structure": {"cell": {"a": 9.424, "c": 4.493}, "sites": [["Rb", "2c", "1/3", "2/3", 0.25], ["Mo", "6h", 0.0277, 0.1734, 0.25], ["Se", "6h", 0.3471, 0.2907, 0.25]], "relaxed_in": "r²SCAN", "starting_structure": "a calculated one from the Materials Project"}, "values": {"filled_shells": {"Rb 4p": {"electrons_per_atom": 6.0, "centre_eV": -12.37, "lower_mark_eV": -12.4, "upper_mark_eV": -12.3}, "Mo 4d": {"electrons_per_atom": 5.1, "centre_eV": -3.3, "lower_mark_eV": -6.1, "upper_mark_eV": -1.6}, "Se 4p": {"electrons_per_atom": 4.6, "centre_eV": -4.06, "lower_mark_eV": -5.8, "upper_mark_eV": -1.9}}, "states_at_the_fermi_level_per_eV_per_atom": 0.011, "mean_states_per_eV_per_atom_in_ranges_from_the_fermi_level": {"−1.5 to 0 eV": 0.12, "−0.3 to 0 eV": 0.036, "0 to 0.3 eV": 0.12, "0 to 1.5 eV": 0.61}, "shares_at_the_fermi_level_percent": {"Mo 4d": 82, "Se 4p": 14, "the rest": 4}, "states_at_the_fermi_level_per_eV_per_atom_of_its_element": {"Mo 4d": 0.02, "Se 4p": 0.003}}, "ground_state": {"method": "r²SCAN", "program": "our DFT code", "energy_above_hull_meV_per_atom": 0, "magnetic_order": "none"}, "notes_on_the_results": {"notes": ["Within 1.5 eV of the Fermi level the density of states, per eV and atom and averaged over about 0.1 eV, is highest (1.28) at +1.10 eV. It stays above half of that from +0.73 to +1.28 eV. Unaveraged, it is under 0.002, as in a gap or a very light band, from about −0.23 to +0.23 eV.", "The remaining notes are on the crystal's structure and ground state.", "The ground state's bands, in r²SCAN, touch or overlap only slightly, and that functional can close a real gap."]}, "run_times": {"this_property": ["Our DFT code, r²SCAN single point with density of states (14 atoms, 112 k-points, 960-point k-mesh for the density of states): 34 s on 16 vCPUs (AMD EPYC)."]}}